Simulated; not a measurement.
{"formula": "TiPdAuIn", "space_group": "F-43m", "property": "Bader charges", "method": {"name": "r²SCAN, with Bader's analysis of the density", "program": "our DFT code", "known_error": "In our tests on over 100 crystals, our DFT code's and VASP's mean charges of an element differed by 0.01 e in the median, and by about 0.3 e at most, in perchlorates, where our DFT code's match a calculation with all the electrons."}, "notes": ["A Bader charge is not an oxidation state: in a salt it's usually smaller, and in an alloy it also counts how the atoms share the space.", "Our own script averages the atoms' charges, and gives any maximum of the density on a bond between two like atoms of a non-metal or metalloid to those atoms.", "Electrons between the atoms, as in an electride, count as an atom's unless the density has a maximum there.", "The values leave out spin–orbit coupling."], "values": {"mean_charges_e": {"Ti": 1.49, "Pd": -0.88, "Au": -1.15, "In": 0.54}, "mean_basin_volumes_Å3": {"Ti": 10.6, "Pd": 19.6, "Au": 22.2, "In": 16.3}}, "structure": {"cell": {"a": 6.501}, "sites": [["Ti", "4a", 0, 0, 0], ["Pd", "4c", 0.25, 0.25, 0.25], ["Au", "4d", 0.75, 0.75, 0.75], ["In", "4b", 0.5, 0.5, 0.5]], "relaxed_in": "r²SCAN", "starting_structure": "a calculated one from the Alexandria database"}, "ground_state": {"method": "r²SCAN", "program": "our DFT code", "energy_above_hull_meV_per_atom": 63, "magnetic_order": "none"}, "run_times": {"this_property": ["Our DFT code, r²SCAN single point with Bader charges (4 atoms, 15×15×15 k-mesh): 11 s on 4 vCPUs (AMD EPYC)."]}}